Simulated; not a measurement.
{"title": "A matched pair for the selective deposition of Mo: MoO₂Br₂, with no inhibitor, on oxidised Cu and on SiO₂", "precursor": "MoO₂Br₂ [dibromodioxomolybdenum]", "co-reactant": "H₂ [hydrogen]", "series": ["Selective deposition: MoO₂Br₂ [dibromodioxomolybdenum], with no inhibitor, on two surfaces. The first is each member in turn, and the second is amorphous SiO₂ with 4.1 OH per nm²", "Selective deposition: each precursor, with no inhibitor, on two surfaces. The first is Cu₂O(100) with 5.6 bridging OH per nm² (a model of copper's native oxide), and the second is amorphous SiO₂ with 4.1 OH per nm²"], "method": "Plane-wave PAW DFT, on periodic slabs. Learned potentials quenched any glass and proposed the poses and paths, and r²SCAN+rVV10 refined the lowest, so it gives the structures, bond lengths and charges. The other functionals' energies are single points on those structures, with hybrids only where the slab has a gap. A lower pose or path may exist, and only a few sorts of first reaction were searched.", "known_errors": "Such calculations failed our test of whether they predict a measured selectivity. A kinetic rule, which we fixed beforehand, turned their energies into a call of growth on one surface, on the other, or with no selectivity. It was right for 22 of 50 published cases (44%), where always saying “no selectivity” is right for 25. Of the 25 selective cases it got 6 and had 3 backwards, and it called 9 of the other 25 selective. Where all the functionals agreed it was right for 19 of 38. On 24 further cases it got 11, as does that same guess. This tests the slabs, the energies and that rule together, and says nothing of any one energy's accuracy. The simpler comparisons of rates that are given here weren't tested themselves, and neither they nor the methods' agreement should be read as a forecast of whether or where a film grows. Each surface is one small, ideal patch, which is taken to stay as it is. A rate is that of the most reactive site that was found, however scarce, so a face with few such sites can seem as reactive as one with many. Steps, grain boundaries, dirt, later reactions, the precursor's decomposition in the gas and the growth of nuclei are left out, so a ratio of first steps' rates isn't a film's selectivity. This method's transition states missed our check against measurements: r²SCAN+rVV10 put 18 of 19, mostly of small molecules on silicon and metals, lower against the gas than experiments do, and was off by 0.38 eV on average (76% of their mean size, or 3.7 decades in a rate at 250 °C), and rev-vdW-DF2 by 0.30 eV (59%). A second check judged r²SCAN+rVV10's mean errors by pass marks that we fixed beforehand. Its measurements are mostly of small molecules, and its desorptions mostly of weakly bound ones, near 200 K. The 55 free-energy barriers to desorption from metals were 22% off, mostly too high, which passes, but is no better than guessing one value for all (rev-vdW-DF2 was 30% off, mostly too low, and misses). Without Au and Ag r²SCAN+rVV10's error is 32%, which would miss. The 31 on bare oxides and graphite were 18% off, which passes (rev-vdW-DF2 was 29% off, and misses). The 20 prefactors of desorption were 1.5 decades off, mostly too high, which only just passes, but is no better than guessing one value for all. The 16 free-energy barriers to a first reaction on metals were 26% off, mostly too low, which misses (rev-vdW-DF2 was 26% off, mostly too low, and misses). The 14 free-energy barriers to a layer's decomposition on metals were 51% off, mostly too high, which misses, and is no better than guessing one value for all (rev-vdW-DF2 was 50% off, and misses). The worst was four times too high, in a perfect layer that left its fragments no free site, and 3 more layers gave no value. The 10 chances that a precursor reacts at a collision were 4.2 decades off, too high in 8, which misses, and is no better than guessing one value for all (rev-vdW-DF2 was 4.0 decades off, too high in 8, and misses). About half of those references are our estimates from the dose that saturates a face, whereas the calculation is for its best site. The 12 chances that H₂ or CH₄ reacts at a collision with a metal were 1.6 decades off, too high in 12, which passes (rev-vdW-DF2 was 1.0 decades off, too high in 10, and passes). The 43 full layers' densities were 27% off, which misses. On metals the outcome was right for 42 of 43 molecules that react on heating, and 18 of 27 that leave whole, which misses. Another 5 of its slowest cases hadn't ended. No rate was checked for a precursor of Mo, Ru or Hf, on a native oxide, or for any precursor on a layer. The SiO₂ slab isn't in its lowest form. The values here count from the slab as it was prepared, unless they say otherwise.", "definitions": "Energies are electronic ones, in eV, with no zero-point term. A binding energy, a top and a reaction energy count from the surface and the molecule apart, and are negative where they lie lower. A reaction's top is its highest saddle, or what stands in for one, and its products may lie higher still. Its barrier is that top above the whole molecule's bound state, as it's given. No barrier was searched between that state and the gas or a path's start, so the desorption barrier is taken as the binding's size. A reaction's values are those of the site where its path was followed, and its product may lie lower at another. A table of the fastest reaction's rates takes each method's own fastest at each temperature. A star marks what is bound to the surface, and ·H a molecule or ligand that has taken up a hydrogen.", "rates": {"about": "Rates are by transition-state theory, from each named method's energies on r²SCAN+rVV10's structures, with a value for each temperature. The spread is the range of the methods' logarithms. rev-vdW-DF2 and optB88-vdW are close kin, so their agreement shows little. Gases are ideal, with their translation, rigid rotation, symmetry number and spin. Calculated vibrations are r²SCAN+rVV10's harmonic ones, of the whole molecule and of the surface's light atoms that it engages. A small imaginary one counts as real, and any under 50 cm⁻¹ is raised to that. Estimated vibrations come from a rule of ours, which turns a gas's rigid motions into soft vibrations and is fitted to calculated ones, so their prefactors are only typical ones. On 919 calculated states, most of them outside that fit, it misses the free energy's thermal part by 12% on average (about 13-fold in a rate at 280 °C), and by far more with bulky ligands, so it's shifted to match a like calculated state where there is one. Where H₂ meets a precursor's fragment, the estimate for a top or an added product is instead the median of the like calculated ones, which misses those by 7% on average. Every site is taken to cover 0.2 nm², to match the calculated one, to ignore its neighbours and to trap each molecule that strikes it while it's empty. Desorption follows from that by detailed balance. “At once” marks a constant over kT/h, about 10¹³ s⁻¹, where this theory fails and no spread is given. A reaction's rate is how fast an unreacted site is converted for good, if that were its only reaction. A product can fall back until its by-product leaves, or until a further step uses it up, which is assumed to take a second. Only the time that a site spends unreacted is counted, so a rate can exceed that step's. The rate includes the wait for a molecule, so it can't exceed the collisions, and methods that all reach that limit may still differ on the barrier. Tunnelling, other conformers and a weakly bound molecule's free gliding are left out, so the spread isn't the whole error. These are single steps on an ideal face, and not rates of growth.", "celsius": [250, 400, 550], "pressures_Pa": {"precursor": 10, "co-reactant": 100}}, "surfaces": {"oxidised Cu": {"is": "Cu₂O(100) with 5.6 bridging OH per nm² (a model of copper's native oxide)", "note": "A real native oxide is disordered, can have Cu(II) at its top, and has the metal beneath it. This slab has none of those, and no Cu that lacks a bond.", "slab's_band_edges_from_the_vacuum_eV": {"r²SCAN+rVV10": {"highest_filled": -4.15, "lowest_empty": -3.0}, "HSE06-D3(BJ)": {"highest_filled": -4.9, "lowest_empty": -2.5}}}, "SiO₂": {"is": "amorphous SiO₂ with 4.1 OH per nm²", "note": "This is one patch of 1.5 nm² of one glass, whose sites differ from each other and from other patches'. It has strained small rings, and hollows about 5 Å deep.", "slab's_band_edges_from_the_vacuum_eV": {"r²SCAN+rVV10": {"highest_filled": -8.15, "lowest_empty": -1.93}, "HSE06-D3(BJ)": {"highest_filled": -9.09, "lowest_empty": -1.75}}}}, "precursor_on_the_clean_surfaces": {"oxidised Cu": {"cell": "1.43 nm², 120 atoms before the gas, 1×1 k-points and 540 eV", "whole_molecule": {"held_by": "1 bond between its Mo and the face's O, 2 bonds between its O and the face's Cu and 2 hydrogen bonds between its Br and the face's H", "shortest_distances_Å": {"its Mo to the face's O": 2.2, "its O to the face's Cu": 2.03, "its Br to the face's H": 2.45}, "its_most_stretched_bond": "Mo–O, by 8%", "bader_charge_of_the_bound_molecule_e": -0.64, "binding_energy_eV": {"r²SCAN+rVV10": -1.49, "rev-vdW-DF2": -0.9, "optB88-vdW": -1.09, "HSE06-D3(BJ)": -1.38, "spread": "0.59 eV (40%)"}, "vibrations": "calculated", "desorption": {"log10_prefactor_per_second_at_400_C": 17.4, "log10_rate_constant_per_second": {"r²SCAN+rVV10": [4.3, 7.3, 9.1], "rev-vdW-DF2": [10.0, 11.7, 12.7], "optB88-vdW": [8.2, 10.3, 11.5], "HSE06-D3(BJ)": [5.4, 8.1, 9.8], "spread": [5.7, 4.4, 3.6]}}}, "fastest_reaction_by_r²SCAN+rVV10_at_400_C": {"equation": "O–H* + MoO₂Br₂ → O–MoO₂Br* + HBr", "sort": "exchange of its Br with the face's O–H", "lengths_at_its_top_Å": {"O–H, parting": 1.12, "H–Br, forming": 1.79, "Mo–O, forming": 1.97}, "barrier_eV": {"r²SCAN+rVV10": 0.85, "rev-vdW-DF2": 0.62, "optB88-vdW": 0.65, "HSE06-D3(BJ)": 0.76, "spread": "0.23 eV (27%)"}, "top_eV": {"r²SCAN+rVV10": -0.64, "rev-vdW-DF2": -0.28, "optB88-vdW": -0.44, "HSE06-D3(BJ)": -0.62, "spread": "0.36 eV (56%)"}, "reaction_energy_with_the_by_product_in_the_gas_eV": {"r²SCAN+rVV10": -0.57, "rev-vdW-DF2": -0.36, "optB88-vdW": -0.48, "HSE06-D3(BJ)": -0.66, "spread": "0.30 eV (53%)"}, "desorption_barrier_of_the_by_product_eV": {"r²SCAN+rVV10": 0.48, "rev-vdW-DF2": 0.39, "optB88-vdW": 0.46, "HSE06-D3(BJ)": 0.53, "spread": "0.14 eV (29%)"}, "vibrations": "calculated", "log10_prefactor_per_second_at_400_C": 13.0}, "log10_rate_of_the_fastest_reaction_per_site_per_second": {"r²SCAN+rVV10": [4.1, 3.8, 3.3], "rev-vdW-DF2": [2.2, 1.5, 1.2], "optB88-vdW": [3.6, 2.7, 2.1], "HSE06-D3(BJ)": [4.1, 3.8, 3.2], "spread": [1.9, 2.3, 2.1]}, "other_reactions": [{"equation": "MoO₂Br₂ → MoO₂Br* + Br*, with one of the face's OH pulled off it and onto the Mo", "r²SCAN+rVV10": {"top_eV": -1.04, "reaction_energy_eV": -1.87}, "notes_on_the_results": {"doubts": ["At 400 °C its product mostly falls back."]}}, {"equation": "O–H* + MoO₂Br₂ → O–MoOBr₂(OH)*", "doubts": ["Some of these results are doubtful; see the notes after them."], "r²SCAN+rVV10": {"top_eV": -0.32, "reaction_energy_eV": -1.92}, "notes_on_the_results": {"doubts": ["At 400 °C its product mostly falls back.", "Its reaction energy is that of a lower form of the product, to which no way was calculated."]}}], "notes_on_the_results": {"doubts": ["In r²SCAN+rVV10 both the bound molecule and the face have gained spin, so an electron has probably moved between them, and the binding includes that."]}}, "SiO₂": {"cell": "1.45 nm², 101 atoms before the gas, 1×1 k-points and 540 eV", "whole_molecule": {"held_by": "2 hydrogen bonds between its O and the face's H", "shortest_distances_Å": {"its O to the face's H": 1.87}, "bader_charge_of_the_bound_molecule_e": 0.04, "binding_energy_eV": {"r²SCAN+rVV10": -0.89, "rev-vdW-DF2": -0.82, "optB88-vdW": -1.07, "HSE06-D3(BJ)": -1.15, "ωB97M-V": -0.86, "spread": "0.33 eV (37%)"}, "vibrations": "calculated", "desorption": {"log10_prefactor_per_second_at_400_C": 17.6, "log10_rate_constant_per_second": {"r²SCAN+rVV10": [10.3, 11.9, 12.9], "rev-vdW-DF2": [10.9, 12.4, "at once"], "optB88-vdW": [8.6, 10.6, 11.8], "HSE06-D3(BJ)": [7.8, 10.0, 11.4], "ωB97M-V": [10.6, 12.1, 13.1], "spread": [3.1, 2.4, null]}}}, "fastest_reaction_by_r²SCAN+rVV10_at_400_C": {"equation": "O–H* + MoO₂Br₂ → O–MoO₂Br* + HBr", "sort": "exchange of its Br with the face's O–H", "lengths_at_its_top_Å": {"O–H, parting": 1.15, "H–Br, forming": 1.75, "Mo–O, forming": 2.05}, "barrier_eV": {"r²SCAN+rVV10": 0.84, "rev-vdW-DF2": 0.97, "optB88-vdW": 1.07, "HSE06-D3(BJ)": 1.09, "ωB97M-V": 0.87, "spread": "0.25 eV (30%)"}, "top_eV": {"r²SCAN+rVV10": -0.05, "rev-vdW-DF2": 0.15, "optB88-vdW": 0.01, "HSE06-D3(BJ)": -0.06, "ωB97M-V": 0.01, "spread": "0.21 eV"}, "reaction_energy_with_the_by_product_in_the_gas_eV": {"r²SCAN+rVV10": 0.16, "rev-vdW-DF2": 0.26, "optB88-vdW": 0.13, "HSE06-D3(BJ)": 0.12, "ωB97M-V": 0.05, "spread": "0.21 eV (131%)"}, "desorption_barrier_of_the_by_product_eV": {"r²SCAN+rVV10": 0.38, "rev-vdW-DF2": 0.34, "optB88-vdW": 0.39, "HSE06-D3(BJ)": 0.4, "ωB97M-V": 0.32, "spread": "0.08 eV (21%)"}, "vibrations": "calculated", "log10_prefactor_per_second_at_400_C": 12.6}, "log10_rate_of_the_fastest_reaction_per_site_per_second": {"r²SCAN+rVV10": [-0.5, -0.7, -0.7], "rev-vdW-DF2": [-2.4, -2.1, -1.9], "optB88-vdW": [-1.0, -1.1, -1.0], "HSE06-D3(BJ)": [-0.4, -0.6, -0.7], "ωB97M-V": [-1.1, -1.1, -1.1], "spread": [2.0, 1.5, 1.2]}, "other_reactions": [{"equation": "O–H* + MoO₂Br₂ → O–MoOBr₂(OH)*", "r²SCAN+rVV10": {"top_eV": -0.3, "reaction_energy_eV": -0.39}, "notes_on_the_results": {"doubts": ["At 400 °C its product mostly falls back."]}}]}}, "co_reactant_on_the_clean_surface": {"oxidised Cu": {"cell": "1.43 nm², 120 atoms before the gas, 1×1 k-points and 540 eV", "whole_molecule": {"held_by": "no bond or hydrogen bond, going by distances", "shortest_distances_Å": {"its H to the face's Cu": 3.04}, "bader_charge_of_the_bound_molecule_e": -0.01, "binding_energy_eV": {"r²SCAN+rVV10": -0.09, "rev-vdW-DF2": -0.07, "optB88-vdW": -0.09, "HSE06-D3(BJ)": -0.1, "spread": "0.03 eV"}, "vibrations": "calculated", "desorption": {"log10_prefactor_per_second_at_400_C": 12.0, "log10_rate_constant_per_second": {"r²SCAN+rVV10": [12.3, 12.2, 12.2], "rev-vdW-DF2": [12.4, 12.4, 12.3], "optB88-vdW": [12.2, 12.2, 12.2], "HSE06-D3(BJ)": [12.1, 12.1, 12.1], "spread": [0.3, 0.3, 0.2]}}}, "fastest_reaction_by_r²SCAN+rVV10_at_400_C": {"equation": "OH* + H₂ → H* + H₂O", "sort": "condensation of its H–H with the face's O–H group", "lengths_at_its_top_Å": {"H–H, parting": 0.88, "H–O, forming": 1.52, "Cu–H, forming": 1.6}, "barrier_eV": {"r²SCAN+rVV10": 1.02, "rev-vdW-DF2": 1.06, "optB88-vdW": 1.12, "HSE06-D3(BJ)": 1.07, "spread": "0.10 eV (10%)"}, "reaction_energy_with_the_by_product_in_the_gas_eV": {"r²SCAN+rVV10": 0.1, "rev-vdW-DF2": 0.08, "optB88-vdW": 0.18, "HSE06-D3(BJ)": 0.02, "spread": "0.16 eV (160%)"}, "desorption_barrier_of_the_by_product_eV": "The products lie under 0.1 eV higher apart than where the path ended, which may be a strained state.", "vibrations": "calculated", "log10_prefactor_per_second_at_400_C": 10.4}, "log10_rate_of_the_fastest_reaction_per_site_per_second": {"r²SCAN+rVV10": [-5.2, -3.1, -1.7], "rev-vdW-DF2": [-5.8, -3.5, -2.1], "optB88-vdW": [-6.1, -3.8, -2.3], "HSE06-D3(BJ)": [-5.5, -3.3, -2.0], "spread": [0.9, 0.7, 0.6]}, "other_reactions": [{"equation": "H₂ → H* + H*", "doubts": ["Some of these results are doubtful; see the notes after them."], "notes_on_the_results": {"doubts": ["At 400 °C its product mostly falls back.", "A stretch of its way has no located saddle, and a higher one may lie there.", "A path with a saddle 0.29 eV lower was passed over, for its poorer product or its other stages."]}}]}}, "co_reactant_on_what_the_precursor_leaves_at_250_C": {"oxidised Cu": {"the_fragment": "It's the product of O–H* + MoO₂Br₂ → O–MoO₂Br* + HBr. The fragment is taken as given. By r²SCAN+rVV10 at 250 °C and 10 Pa it forms at 10^4.1 s⁻¹ for each site. An atom that is called the face's may be the fragment's.", "cell": "1.43 nm², 123 atoms before the gas, 1×1 k-points and 540 eV", "whole_molecule": {"held_by": "no bond or hydrogen bond, going by distances", "shortest_distances_Å": {"its H to the face's Cu": 3.04}, "bader_charge_of_the_bound_molecule_e": -0.01, "binding_energy_eV": {"r²SCAN+rVV10": -0.1, "rev-vdW-DF2": -0.1, "optB88-vdW": -0.12, "HSE06-D3(BJ)": -0.07, "spread": "0.05 eV (50%)"}, "vibrations": "calculated", "desorption": {"log10_prefactor_per_second_at_400_C": 12.2, "log10_rate_constant_per_second": {"r²SCAN+rVV10": [12.3, 12.3, 12.2], "rev-vdW-DF2": [12.2, 12.3, 12.2], "optB88-vdW": [12.1, 12.2, 12.2], "HSE06-D3(BJ)": [12.6, 12.5, 12.4], "spread": [0.5, 0.3, 0.2]}}}, "fastest_reaction_by_r²SCAN+rVV10_at_400_C": {"equation": "MoO₂Br* + H₂ → MoHO₂* + HBr", "sort": "transfer of its hydrogen to the fragment's Br", "lengths_at_its_top_Å": {"H–H, parting": 1.0, "H–Br, forming": 1.73, "Mo–H, forming": 1.84}, "barrier_eV": {"r²SCAN+rVV10": 1.43, "rev-vdW-DF2": 1.46, "optB88-vdW": 1.5, "HSE06-D3(BJ)": 1.49, "spread": "0.07 eV (5%)"}, "top_eV": {"r²SCAN+rVV10": 1.33, "rev-vdW-DF2": 1.36, "optB88-vdW": 1.39, "HSE06-D3(BJ)": 1.43, "spread": "0.10 eV (8%)"}, "reaction_energy_with_the_by_product_in_the_gas_eV": {"r²SCAN+rVV10": 1.49, "rev-vdW-DF2": 1.39, "optB88-vdW": 1.47, "HSE06-D3(BJ)": 1.4, "spread": "0.10 eV (7%)"}, "desorption_barrier_of_the_by_product_eV": {"r²SCAN+rVV10": 0.38, "rev-vdW-DF2": 0.29, "optB88-vdW": 0.35, "HSE06-D3(BJ)": 0.38, "spread": "0.09 eV (24%)"}, "vibrations": "calculated", "log10_prefactor_per_second_at_400_C": 9.9}, "log10_rate_of_the_fastest_reaction_per_site_per_second": {"r²SCAN+rVV10": [-9.2, -6.3, -4.5], "rev-vdW-DF2": [-9.4, -6.5, -4.6], "optB88-vdW": [-9.7, -6.7, -4.8], "HSE06-D3(BJ)": [-10.1, -7.0, -5.1], "spread": [0.9, 0.7, 0.6]}, "other_reactions": [{"equation": "MoO₂Br* + H₂ → MoHOBr(OH)*", "r²SCAN+rVV10": {"top_eV": 1.39, "reaction_energy_eV": 0.17}, "notes_on_the_results": {"doubts": ["At 400 °C its product mostly falls back.", "A path with a saddle 0.10 eV lower was passed over, for its poorer product or its other stages."]}}]}, "SiO₂": {"the_fragment": "It's the product of O–H* + MoO₂Br₂ → O–MoO₂Br* + HBr. The fragment is taken as given. By r²SCAN+rVV10 at 250 °C and 10 Pa it forms at 10^-0.5 s⁻¹ for each site. An atom that is called the face's may be the fragment's.", "cell": "1.45 nm², 104 atoms before the gas, 1×1 k-points and 540 eV", "whole_molecule": {"held_by": "no bond or hydrogen bond, going by distances", "shortest_distances_Å": {"its H to the face's H": 2.07}, "bader_charge_of_the_bound_molecule_e": 0.01, "binding_energy_eV": {"r²SCAN+rVV10": -0.13, "rev-vdW-DF2": -0.15, "optB88-vdW": -0.17, "HSE06-D3(BJ)": -0.17, "ωB97M-V": -0.14, "spread": "0.04 eV (31%)"}, "vibrations": "calculated", "desorption": {"log10_prefactor_per_second_at_400_C": 12.8, "log10_rate_constant_per_second": {"r²SCAN+rVV10": [12.7, 12.7, 12.7], "rev-vdW-DF2": [12.5, 12.6, 12.6], "optB88-vdW": [12.3, 12.4, 12.5], "HSE06-D3(BJ)": [12.3, 12.5, 12.5], "ωB97M-V": [12.6, 12.6, 12.7], "spread": [0.4, 0.3, 0.2]}}}, "fastest_reaction_by_r²SCAN+rVV10_at_400_C": {"equation": "MoO₂Br* + H₂ → MoHO₂* + HBr", "sort": "transfer of its hydrogen to the fragment's Br", "reaction_energy_with_the_by_product_in_the_gas_eV": {"r²SCAN+rVV10": 1.45, "rev-vdW-DF2": 1.38, "optB88-vdW": 1.44, "HSE06-D3(BJ)": 1.31, "ωB97M-V": 1.21, "spread": "0.24 eV (17%)"}, "the_same_with_the_product_settled_to_a_lower_form_which_the_rates_do_not_use_eV": {"r²SCAN+rVV10": 1.07, "rev-vdW-DF2": 1.04, "optB88-vdW": 1.12, "HSE06-D3(BJ)": 0.94, "ωB97M-V": 0.86, "spread": "0.26 eV (24%)"}, "desorption_barrier_of_the_by_product_eV": {"r²SCAN+rVV10": 0.33, "rev-vdW-DF2": 0.3, "optB88-vdW": 0.32, "HSE06-D3(BJ)": 0.3, "ωB97M-V": 0.1, "spread": "0.23 eV (70%)"}, "vibrations": "calculated", "notes_on_the_results": {"doubts": ["Its energy rises all the way to its products, with no transition state."]}}, "log10_rate_of_the_fastest_reaction_per_site_per_second": {"r²SCAN+rVV10": [-7.6, -4.8, -3.0], "rev-vdW-DF2": [-7.0, -4.3, -2.7], "optB88-vdW": [-7.5, -4.7, -2.9], "HSE06-D3(BJ)": [-6.4, -3.8, -2.2], "ωB97M-V": [-6.8, -4.3, -2.6], "spread": [1.2, 1.0, 0.8]}, "other_reactions": [{"equation": "MoO₂Br* + H₂ → MoHOBr(OH)*", "doubts": ["Some of these results are doubtful; see the notes after them."], "r²SCAN+rVV10": {"top_eV": 1.3, "reaction_energy_eV": -0.04}, "notes_on_the_results": {"doubts": ["At 400 °C its product mostly falls back.", "Another proposed path, which might be lower, came to nothing in DFT."]}}]}}, "comparison": {"about": "These are calculated steps on ideal slabs, and no forecast of whether or where a film grows, even where the methods agree. A rule that we built on such steps called 22 of 50 published cases of selective deposition rightly (44%), where always saying “no selectivity” gets 25. What follows comes from the same states as the rates above. The precursor's uptake is how often an empty site gains it for at least a second. Where the bound molecule stays that long, every collision is assumed to count, less any that a calculated saddle before that state turns back. Otherwise it's the collisions times the chance of its likeliest reaction that leaves its central atom there. It has a range where a product can fall back or carry that atom off, or where the whole molecule, if it ignored its neighbours, would fill most sites but leaves within a second, as the further step that uses that state up takes a second or no time. Where r²SCAN+rVV10 has a by-product leave within that second, its calculated exit is the further step, and gives no range.", "log10_of_the_precursor's_uptake_on_oxidised Cu_over_that_on_SiO₂": {"r²SCAN+rVV10": ["2.2 to 4.6", "2.6 to 4.5", "2.4 to 4.0"], "rev-vdW-DF2": ["1.4 to 6.1", "1.2 to 4.9", "1.1 to 4.1"], "optB88-vdW": ["1.7 to 4.6", "1.5 to 4.9", "1.4 to 4.3"], "HSE06-D3(BJ)": ["2.6 to 4.6", "2.9 to 4.4", "2.6 to 3.9"], "spread": [1.5, 1.7, 1.5]}, "at_400_C": "By r²SCAN+rVV10, on oxidised Cu the precursor is taken up by reacting (O–H* + MoO₂Br₂ → O–MoO₂Br* + HBr), at about 10^4 s⁻¹. On SiO₂ the precursor is taken up by reacting (O–H* + MoO₂Br₂ → O–MoO₂Br* + HBr), at about 10^-1 s⁻¹, or at about 10^1 s⁻¹ if the product of another path (O–H* + MoO₂Br₂ → O–MoOBr₂(OH)*), which can fall back, is used up at once. Its calculated uptake is at least tenfold faster on oxidised Cu by all 4 methods."}, "run_times": {"about": "Measured hours of all the calculations that this pair draws on, most of which other records share. A card is a GPU.", "programs": ["dft", "dft", "PET-MAD-S 1.6.0", "simple-dftd3 1.7"], "r²SCAN+rVV10": {"core_hours": 559.01}, "rev-vdW-DF2": {"core_hours": 23.55}, "optB88-vdW": {"core_hours": 28.14}, "HSE06-D3(BJ)": {"core_hours": 127.58, "card_hours": 0.13}, "ωB97M-V": {"core_hours": 31.94, "card_hours": 0.12}, "searches, and other runs": {"core_hours": 254.12, "card_hours": 0.23}}}